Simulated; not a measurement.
{"formula": "RbPuRuO6", "space_group": "Imma", "property": "relaxed structure and formation energy", "method": {"name": "r²SCAN", "program": "dft", "known_error": "On compounds of Pa to Cm in our tests, with or without rVV10, it missed over 50 measured formation enthalpies by 0.07 to 0.08 eV per atom and 147 volumes by 2.2% on average."}, "notes": ["A learned potential took the relaxation's first steps, and DFT finished it. No distortion of lower symmetry was looked for, except any that an order of spins or orbitals brings, so the crystal may be unstable against one.", "The values with spin–orbit coupling rest on a further run, with no atom moved and the spins started along c. All the others leave it out. With Pa to Cm we haven't tested the coupling's effect on the formation energy against measurement, and it can differ much between functionals and between programs.", "The hull is built from a list of measured and predicted phases of these elements, in the same method. Most of those were relaxed by a learned potential and then loosely by DFT, which in a few left the potential's cell as it was.", "In our tests the cohesive energies of 22 transition metals missed by 0.4 eV per atom on average, and a compound carries its elements' errors in proportion.", "In our tests the cohesive energies of Th to Cm missed by up to 1 eV per atom.", "The density takes Pu's mass number as 244.", "A label such as O1 counts that element's sites, in the structure's order.", "Our list of phases has no other structure of this formula, so none was compared.", "A partly filled 5f shell has several states in r²SCAN, and a calculation can end in one that is up to 0.1 eV per atom above the lowest, with another gap and another ranking of the magnetic orders.", "The moments on plutonium are the spins alone, without the orbital moment, which opposes the spin and is usually as large or larger. The real moments on plutonium, and their order, may be quite different, or they may vanish.", "Plutonium has no stable isotope, so this crystal is radioactive.", "The magnetic orders were compared without spin–orbit coupling, which is strong on Ru, and can change which is lowest.", "r²SCAN can choose the wrong magnetic order, or give one to a crystal that really has none."], "caution": "Some of these results are doubtful; see the notes after them.", "structure": {"cell": {"a": 7.194, "b": 7.687, "c": 10.463}, "sites": [["Rb", "4e", 0, 0.25, 0.608], ["Pu", "4a", 0, 0, 0], ["Ru", "4c", 0.25, 0.25, 0.25], ["O", "4e", 0, 0.25, 0.2976], ["O", "4e", 0, 0.25, 0.9197], ["O", "16j", 0.2053, 0.069, 0.1237]], "relaxed_in": "r²SCAN", "before_relaxation": {"source": "a calculated one from the Alexandria database", "space_group": "Imma", "cell": {"a": 7.217, "b": 7.799, "c": 10.583}, "sites": [["Rb", "4e", 0, 0.25, 0.6157], ["Pu", "4a", 0, 0, 0], ["Ru", "4c", 0.25, 0.25, 0.25], ["O", "4e", 0, 0.25, 0.2915], ["O", "4e", 0, 0.25, 0.9231], ["O", "16j", 0.2022, 0.068, 0.1212]]}}, "values": {"formation_energy_eV_per_atom": -1.945, "energy_above_hull_meV_per_atom": 63, "cohesive_energy_eV_per_atom": 4.98, "band_gap_eV": 0.07, "gap_is_direct": false, "least_direct_gap_eV": 0.3, "density_g_per_cm3": 6.04, "volume_Å3_per_atom": 16.07, "magnetic_order": "ferrimagnetic", "kind_of_order_is_decided_in_this_method": true, "net_moment_μB_per_formula_unit": 2.0, "formation_energy_with_spin_orbit_eV_per_atom": -1.999, "band_gap_with_spin_orbit_eV": 0.0, "dimensions_of_bonding": 3, "is_polar": false, "nearest_neighbours_Å": {"Ru–O": 1.87, "Pu–O": 2.03, "Rb–O": 3.25}, "neighbours": {"Rb": "12 O at 3.25 to 3.61 Å [6 more O at 3.97 to 4.01 Å]", "Pu": "6 O (4 at 2.03 and 2 at 2.10 Å) [PuO₆ octahedron, angles 87 to 93°]", "Ru": "6 O (2 at 1.87 and 4 at 1.95 Å) [RuO₆ octahedron]", "O1": "2 Ru at 1.87 Å (149° apart) and 1 Rb at 3.25 Å", "O2": "2 Pu at 2.10 Å (133° apart) and 3 Rb (1 at 3.26 and 2 at 3.61 Å)", "O3": "1 Ru at 1.95 Å, 1 Pu at 2.03 Å and 2 Rb at 3.25 and 3.51 Å"}, "shortest_distances_of_other_pairs_Å": {"Ru–Ru": 3.6, "Pu–Ru": 3.71, "Pu–Pu": 3.84}, "lowest_mixture_of_other_formulas": [{"formula": "RbRuO4", "space_group": "I4_1/a", "share_of_atoms": 0.667, "formation_energy_eV_per_atom": -1.221, "structure_is_by_analogy": true}, {"formula": "PuO2", "space_group": "Fm-3m", "share_of_atoms": 0.333, "formation_energy_eV_per_atom": -3.581, "structure_is_from": "the Materials Project"}], "energy_above_that_mixture_meV_per_atom": 63}, "notes_on_the_results": {"notes": ["Through its 6 O, Pu shares corners with 2 Pu (Pu–O–Pu 133°) and 4 Ru. Through its 6 O, Ru shares corners with 4 Pu and 2 Ru (Ru–O–Ru 149°). That count leaves out Rb.", "The formation energy is relative to bcc Rb, distorted δ-Pu (not its usual form, antiferromagnetic in r²SCAN, unlike the real metal), hcp Ru and O₂ molecules.", "In its magnetic order, a distortion shifts atoms by up to 0.03 Å, which is averaged out in the structure that is given.", "The band gap is indirect, from the zone-boundary point k = (0.5, 0, 0.5) to a point near k = (0.45, 0.53, 0.4). Both edges of the gap belong to the majority spin. The least direct gap within one spin lies at the zone-boundary point k = (0, 0.5, 0.5). r²SCAN puts the filled 5f levels of plutonium too high and the empty ones too low, so the real gap may be much wider than r²SCAN's, as it was by 1.5 to 2 eV in our tests of three dioxides. Here k is in the reciprocal axes of the conventional cell.", "With spin–orbit coupling it has no gap, as the valence and conduction bands, of both spins together, overlap by at least 0.14 eV."]}, "run_times": {"relaxation_and_ground_state": ["The learned potential PET-OMat, first guess at the structure, which DFT may not use (18 atoms): 10 s on 4 vCPUs (Intel Xeon).", "r²SCAN single point, 3 runs (18 atoms): from 33 s (5×5×5 k-mesh, light settings) to 11 min (45 k-points, spin-polarised) on 4 vCPUs (Intel Xeon), summing to 14 min.", "r²SCAN single point, 43 runs (spin-polarised): from 11 s (18 atoms, 5×5×5 k-mesh, light settings) to 6.3 min (36 atoms, 64 k-points, light settings) on 16 vCPUs, summing to 87 min.", "r²SCAN relaxation, 12 runs (spin-polarised): from 87 s (18 atoms, 7×7×7 k-mesh, 5 steps) to 39 min (18 atoms, 7×7×7 k-mesh, 10 steps) on 16 vCPUs, summing to 1.7 h.", "r²SCAN single point with band energies, 4 runs (18 atoms, spin-polarised): from 27 s (105 k-points, bands at 17 k-points) to 1.9 min (7×7×7 k-mesh, bands at 243 k-points) on 16 vCPUs (AMD EPYC), summing to 5.3 min.", "r²SCAN+SOC single point with band energies (18 atoms, 105 k-points, bands at 17 k-points): 32 min on 16 vCPUs (Intel Xeon).", "Together these used 62 vCPU-hours."]}}